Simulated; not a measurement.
{"step": "O–H → H on another O, sought towards the channel's middle, in a cell of charge +1", "site": "one of the stack's own O atoms", "place": "0.1 Å into the amorphous Al₂O₃ from interface 1, amorphous InGaZn₄O₇ under amorphous Al₂O₃", "stack": "amorphous Al₂O₃ on amorphous InGaZn₄O₇", "series": ["a proton's hop in amorphous Al₂O₃, towards the channel's middle, in a stack of amorphous Al₂O₃ on amorphous InGaZn₄O₇, by its depth at interface 1, amorphous InGaZn₄O₇ under amorphous Al₂O₃"], "model": "The clean cell has 273 atoms and is 11.0 × 11.0 Å in the plane. It repeats 14 Å of amorphous InGaZn₄O₇ and 11 Å of amorphous Al₂O₃, with no vacuum. The periodic stack has 14 Å of amorphous InGaZn₄O₇ and 11 Å of amorphous Al₂O₃, with two abrupt interfaces and no hydrogen. Both glasses were melted and quenched together, with walls to keep their cations from mixing, on the learned potential NEP89, and then annealed on the learned potential PET-MAD, while a restraint kept the layers from polarising along the normal. This one was chosen from 10 that r²SCAN relaxed, by their energies, gaps, built-in fields and odd coordinations. r²SCAN aged it by keeping whichever of 490 local disturbances lowered it, and relaxed its atoms and its period at a fixed area. The disorder of so small a cell leaves a built-in field of about 0.6 V/nm in the amorphous Al₂O₃, in r²SCAN. It is one model of many possible local structures.", "method": "Plane-wave PAW DFT in our DFT code, with waves that fade out about a cutoff of 510 eV and end at 561, the one k-point (¼, ¼, ¼) and 0.01 eV of Gaussian smearing. A model of springs sketched routes for this step, with its possible partners and the sides from which they meet. A learned potential followed those, and proposed 3 routes. The meta-GGA r²SCAN took a single point at each one's top, and relaxed the ends of each, with all atoms free in a fixed lattice. It ran a climbing-image nudged elastic band of five inner images on 2 of them, and the one with about the lowest top is given, with a preference for the named bonds and for low ends. The screened hybrid HSE06 then relaxed that route's ends and band again. The values in the double range-separated hybrid HISS are single points on HSE06's structures. A charge's periodic images are removed by this study's own solution of Komsa and Pasquarello's model for layered dielectrics. A band edge is the bulk's in the same functional, lined up by the potential in its layer. Every functional's start, top and end were solved with a search for lower electronic states. This is one step at one site of one model, and another mechanism can be lower. The energies have no vibrations, tunnelling or temperature.", "known_errors": "Against 10 measured activation energies of H₂'s reaction with dangling bonds and of the H's loss, with zero-point terms, HSE06 was 0.35 eV off on average (16% of their size). That missed our marks, but beat predicting no change between like cases. The others' mean misses were: HISS 0.36 eV (17%), r²SCAN 0.39 eV (18%). At the Si and Ge of a channel, its barriers counted from H₂ in the gas were on average 0.33 eV too low (21%), and its energies to free an H atom 0.48 eV too high (18%). Some of the measured barriers count from H₂ dissolved in the oxide, which could move that first error by 0.1 eV (6%) either way. Those are all in Si, SiGe, SiC or SiO₂, and no other material's, passivant's or step's energy was checked. In 162 cases drawn at random, a wider search from another seed found a top over 0.1 eV lower in r²SCAN for 11, by up to 1.05 eV (65% of its barrier). In 124 cases, VASP's r²SCAN barrier on the same structures differed by 0.01 eV on average (0.9%).", "notes": ["The two paths differ in whether Ga9–O104 changes, so some of the functionals' spread may come from that."], "conventions": "The reaction energy is the end's less the start's. Each is this route's own local minimum, with the reactants or the products side by side, and their lowest form can lie well under it. Atoms keep their numbers in the clean stack, but for added ones and the site's own H, which follow those, and z runs across the layers. Each near atom is given in one periodic image, so a bond may cross the cell's edge. An IAO charge is an atom's charge in our DFT code's intrinsic atomic orbitals. This thin cell's gap is wider than the bulk's, so it can hold a carrier on atoms that it would leave in a thick layer.", "bonds_in_HSE06": {"broken": ["O255–H274"], "formed": ["Ga9–O104", "O143–H274", "Al144–O255"]}, "barrier_eV": {"HSE06": 0.3, "HISS": 0.4, "r²SCAN": 0.26}, "reverse_barrier_eV": {"HSE06": 0.38, "HISS": 0.4, "r²SCAN": 0.35}, "reaction_energy_eV": {"HSE06": -0.08, "HISS": 0.0, "r²SCAN": -0.09}, "agreement_of_the_functionals": {"spread_of_the_barrier": "0.14 eV, or 47% of HSE06's barrier", "all_give_the_reaction_energy_one_sign": true}, "paths": {"HSE06": {"distance_along_it_angstrom": [0.0, 0.46, 0.87, 1.17, 1.44, 1.72, 2.01], "uncorrected_energy_eV": [0.0, 0.04, 0.3, 0.12, -0.01, -0.07, -0.09], "lengths_angstrom": {"Ga9–O104": [2.52, 2.29, 2.26, 2.25, 2.23, 2.2, 2.19], "O143–H274": [1.81, 1.67, 1.21, 1.02, 0.99, 0.98, 0.97], "Al144–O255": [2.44, 2.49, 2.48, 2.28, 2.1, 2.0, 1.98], "O255–H274": [0.98, 1.0, 1.27, 1.62, 1.85, 2.01, 2.08]}}, "r²SCAN": {"distance_along_it_angstrom": [0.0, 0.42, 0.86, 1.16, 1.45, 1.71, 1.99], "uncorrected_energy_eV": [0.0, 0.02, 0.27, 0.1, -0.03, -0.08, -0.09], "lengths_angstrom": {"O143–H274": [1.79, 1.69, 1.21, 1.02, 0.99, 0.98, 0.98], "Al144–O255": [2.43, 2.48, 2.48, 2.27, 2.08, 2.01, 1.99], "O255–H274": [0.99, 1.0, 1.28, 1.64, 1.88, 2.0, 2.08]}}}, "hydrogen's_vibrations_in_r²SCAN": {"moving_atoms_with_all_others_held": ["H274"], "harmonic_modes_per_cm": {"start": [858, 1135, 3127], "top": ["953i", 1298, 1522], "end": [766, 982, 3376]}, "zero_point_energy_to_add_eV": {"barrier": {"H": -0.143, "D": -0.101}, "reverse_barrier": {"H": -0.143, "D": -0.101}, "reaction_energy": {"H": 0.0, "D": 0.0}}}, "rates": {"about": "Estimates as (kT/h) exp(−barrier/kT), with any zero-point term above, and with no entropy or tunnelling. They are for atoms that already lie as at that end, so the supply of a reactant isn't in them. A barrier under 0.15 eV has none, nor has a path with no top between its ends, or an end that is held or that lies over a dip. The isotope ratio is from the harmonic partition functions of the modes above. An error of 0.1 eV is a factor of 18 at 125 °C, and of 6 at 400 °C.", "forward at 125 °C": {"log10_per_second": {"HSE06": 10.9, "HISS": 9.7}, "spread_in_decades": 1.2, "rate_over_that_with_D_for_every_moving_H": 3.6}, "forward at 400 °C": {"log10_per_second": {"HSE06": 12.0, "HISS": 11.2}, "spread_in_decades": 0.8, "rate_over_that_with_D_for_every_moving_H": 2.3}, "reverse at 125 °C": {"log10_per_second": {"HSE06": 9.9, "HISS": 9.7, "r²SCAN": 10.3}, "spread_in_decades": 0.6, "rate_over_that_with_D_for_every_moving_H": 3.7}, "reverse at 400 °C": {"log10_per_second": {"HSE06": 11.4, "HISS": 11.2, "r²SCAN": 11.6}, "spread_in_decades": 0.4, "rate_over_that_with_D_for_every_moving_H": 2.4}}, "electrons_in_HSE06": {"gap of amorphous InGaZn₄O₇, eV": 2.47, "start": {"iao_charges": {"H274": 0.35, "O143": -0.98, "O255": -0.9}}, "top": {"iao_charges": {"H274": 0.33, "O143": -0.89, "O255": -1.0}}, "end": {"iao_charges": {"H274": 0.35, "O143": -0.82, "O255": -1.06}}}, "ends_in_HSE06": {"start": [{"atom": "H274", "bonds_angstrom": {"O255": 0.983}}, {"atom": "O143", "bonds_angstrom": {"Ga5": 1.866, "Zn53": 2.02, "In15": 2.257}, "bond_angles_degrees": [108.3, 116.4, 125.0]}, {"atom": "O255", "bonds_angstrom": {"H274": 0.983, "Al146": 1.874, "Zn34": 2.119, "Zn24": 2.261}, "bond_angles_degrees": [81.7, 85.7, 86.8, 112.9, 115.4, 154.0]}], "end": [{"atom": "H274", "bonds_angstrom": {"O143": 0.973}}, {"atom": "O143", "bonds_angstrom": {"H274": 0.973, "Ga5": 1.941, "Zn53": 2.264, "In15": 2.485}, "bond_angles_degrees": [87.1, 97.0, 108.1, 114.6, 120.0, 124.7]}, {"atom": "O255", "bonds_angstrom": {"Al146": 1.838, "Al144": 1.981, "Zn34": 2.015, "Zn24": 2.114}, "bond_angles_degrees": [84.5, 88.2, 94.2, 94.9, 118.9, 152.8]}]}, "near_atoms_in_HSE06_angstrom": {"start": {"H274": [-0.23, 0.25, 0.29], "O143": [0.43, -0.57, -1.18], "O255": [-0.37, 0.58, 1.2], "Zn34": [1.23, -0.75, 1.61], "Zn53": [0.3, 1.39, -1.66], "Zn24": [-1.72, -1.21, 1.51], "O78": [-1.51, 1.93, -0.68], "Al146": [-1.23, 2.25, 1.25], "Ga5": [2.14, -1.32, -1.27], "O203": [-0.06, -2.18, 1.57], "O237": [-2.5, -1.21, -0.56], "In15": [-1.08, -2.14, -1.75], "O123": [1.75, 2.32, -0.77], "O248": [2.4, -2.18, 0.48], "O197": [0.27, -3.5, -0.89], "O259": [3.4, 0.04, -1.28], "Al144": [-0.18, 0.57, 3.63], "O101": [-1.41, 1.95, 3.13], "O222": [1.38, -0.61, 3.57], "O273": [-1.58, -0.62, 3.57], "O104": [-3.44, 0.04, 1.74], "O228": [1.13, 1.8, 3.34], "O121": [-0.65, -1.71, -3.81], "Ga9": [-4.01, -1.97, 0.33]}, "top, those over 0.1 Å from the start": {"H274": [0.0, 0.0, 0.0], "O143": [0.4, -0.47, -1.04], "O255": [-0.35, 0.49, 1.11], "Zn53": [0.26, 1.53, -1.67], "Al146": [-1.18, 2.16, 1.21], "O203": [-0.02, -2.23, 1.67], "O104": [-3.56, -0.07, 1.7], "Ga9": [-4.01, -1.87, 0.42]}, "end, those over 0.1 Å from the start": {"H274": [0.14, -0.3, -0.35], "O255": [-0.38, 0.55, 1.49], "Zn53": [0.25, 1.69, -1.72], "Zn24": [-1.62, -1.17, 1.5], "In15": [-1.21, -2.26, -1.78], "Al144": [-0.24, 0.64, 3.46], "O101": [-1.41, 2.12, 3.21], "O104": [-3.62, -0.1, 1.7], "Ga9": [-3.98, -1.85, 0.43]}}, "other_routes_in_r²SCAN": ["Its top lies 0.01 eV over the given one's."], "run_times": ["r²SCAN relaxation in our DFT code (273 atoms): 41 s on 16 vCPUs (AMD EPYC).", "r²SCAN single point with a search for lower states in our DFT code, 4 runs (273 to 274 atoms): 156 to 201 s each on 16 vCPUs (AMD EPYC).", "sketches of the reaction's routes from a model of springs: 7 s on 2 vCPUs (AMD EPYC).", "searches for saddles and their ends with a learned potential, and not DFT (274 atoms): 19 s on one shared H100.", "r²SCAN single point in our DFT code, 3 runs (274 atoms): 54 to 70 s each on 16 vCPUs (AMD EPYC).", "r²SCAN relaxation of a reaction's end in our DFT code, 6 runs (274 atoms): 125 to 165 s each on 16 vCPUs (AMD EPYC).", "r²SCAN elastic band in our DFT code, 2 runs (274 atoms): 559 to 1,394 s each on 16 vCPUs (AMD EPYC).", "HSE06 relaxation in our DFT code (273 atoms): 400 s on 16 vCPUs (AMD EPYC).", "HSE06 single point with a search for lower states in our DFT code (273 atoms): 607 s on 32 vCPUs (AMD EPYC).", "HSE06 relaxation of a reaction's end in our DFT code, 2 runs (274 atoms): 15 s each on one H100.", "HSE06 elastic band in our DFT code (274 atoms): 79 s on one H100.", "HSE06 single point with a search for lower states in our DFT code, 3 runs (274 atoms): 38 to 41 s each on one H100.", "HISS single point with a search for lower states in our DFT code, 2 runs (274 atoms): 52 to 61 s each on one H200.", "HISS single point with a search for lower states in our DFT code (273 atoms): 625 s on 32 vCPUs (AMD EPYC).", "HISS single point with a search for lower states in our DFT code (274 atoms): 55 s on one H100.", "r²SCAN displacements of hydrogen in our DFT code, 3 runs (274 atoms): 206 to 271 s each on 16 vCPUs (AMD EPYC)."]}